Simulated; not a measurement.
{"formula": "In0.75Bi0.25N", "space_group": "P6_3mc", "property": "random alloy", "of": {"alloy": "In1-xBixN", "x": 0.25}, "method": {"name": "r²SCAN on a special quasirandom cell of 120 atoms, at 0 K and without the entropy of mixing; the gap is HSE06's without spin–orbit coupling, self-consistent on one k-point, plus what a dense mesh adds in the end members, and with degenerate band edges averaged", "program": "The DFT code, and icet 4.0 for the arrangement", "known_error": "In our tests on 14 alloys of tetrahedral semiconductors, the gap (with spin–orbit coupling, where that was calculated) was on average 0.2 eV narrower than the measured one (mostly at low temperature)."}, "notes": ["The distances are means over each shared site's 4 nearest atoms in the structure that is given, and leave out any bond that the cell has formed since.", "Coordinates of k are in the reciprocal axes of the conventional cell."], "caution": "Some of these results are doubtful; see the notes after them.", "structure": {"cell": {"a": 3.655, "c": 5.752}, "sites": [[{"In": 0.75, "Bi": 0.25}, "2b", "1/3", "2/3", 0], ["N", "2b", "1/3", "2/3", 0.3784]], "relaxed_in": "r²SCAN", "starting_structure": "one between the relaxed InN and BiN, both begun in the structure of InN, which is a measured one from the Crystallography Open Database"}, "values": {"band_gap_eV": 1.11, "band_gap_with_spin_orbit_eV": null, "gap_type": null, "bowing_at_this_x_eV": null, "end_members_gaps_in_this_structure_eV": {"InN": 0.67}, "mixing_energy_meV_per_atom": 59.3, "interaction_parameter_eV_per_shared_site": 0.633, "formation_energy_eV_per_atom": 0.176, "density_g_per_cm3": 7.61, "volume_Å3_per_atom": 16.63, "volume_above_vegards_law_percent": -0.7, "mean_lengths_of_the_given_structures_bonds_Å": {"In–N": 2.18, "Bi–N": 2.38}}, "ground_state": {"method": "r²SCAN", "program": "dft", "energy_above_hull_meV_per_atom": 253}, "notes_on_the_results": {"notes": ["The cell didn't keep the structure that is given, since its atoms moved up to 1.4 Å from their sites, so its values are those of a distorted form.", "The valence top has only 7% of its weight near k = (0.15, 0.15, 0) and the conduction bottom has only 23% of its weight at Γ, unlike an end member's, so the gap counts as neither direct nor indirect. It may be narrower in a larger cell.", "The gap with spin–orbit coupling has no value, since the coupling may have inverted r²SCAN's bands, whose gap is 0.70 eV without it. Taken as it stands, the coupling's change of −0.04 eV would give 1.07 eV.", "The bowing has no value, since the end members' structures differ too much. Taken as they stand, the gaps would give 4.86 eV.", "That figure is of the gap from near k = (0.15, 0.15, 0) to Γ, which is 1.30 eV in InN and 4.16 in BiN.", "In the form that it relaxes to, BiN has a gap of 1.46 eV.", "BiN keeps this space group, but differs much from InN in its atoms' places or its cell's shape, and the mixing energy and Vegard's law are taken from that form.", "By a learned potential, BiN would distort in this structure and gain 170 meV per atom. Its energy and volume leave that out, while the alloy's cell was free to distort, so the mixing energy may be too low, and the departure from Vegard's law may be the distortion's.", "Among measured and predicted phases the hull is of InN (P6_3mc), solid N2 (Pa-3) and Bi, and lies 194 meV per atom below those end members.", "The structure is the supercell's average, in InN's symmetry, and the atoms lie up to 1.41 Å from its sites. A learned potential took the relaxation's first steps, and DFT finished it.", "The formation energy is relative to tetragonal In, rhombohedral Bi and N₂ molecules."]}, "run_times": {"this_property": ["r²SCAN single point, 4 runs (4 atoms): from 3 s (600 k-points, light settings) to 9 s (240 k-points) on 4 vCPUs (AMD EPYC), summing to 21 s.", "r²SCAN relaxation (4 atoms, 847 k-points, 5 steps): 7 s on 4 vCPUs (AMD EPYC).", "r²SCAN relaxation (4 atoms, 4,332 k-points, 3 steps): 8 s on 16 vCPUs (AMD EPYC).", "r²SCAN single point with band energies, 2 runs (4 atoms, 847 k-points): 3 s (bands at 3 k-points) and 6 s (bands at 300 k-points) on 4 vCPUs (AMD EPYC).", "The learned potential PET-MAD, first guess at the structure, which DFT may not use (4 atoms): 14 s on 4 vCPUs (AMD EPYC).", "r²SCAN single point, 4 runs (4 atoms): from 5 s (567 k-points) to 9 s (240 k-points) on 4 vCPUs (AMD EPYC), summing to 27 s.", "r²SCAN relaxation, 3 runs (4 atoms): from 5 s (144 k-points, 2 steps) to 10 s (196 k-points, 7 steps) on 4 vCPUs (AMD EPYC), summing to 22 s.", "r²SCAN relaxation (120 atoms, 2×2×2 k-mesh, 11 steps): 3.5 min on 16 vCPUs (AMD EPYC).", "r²SCAN single point with band energies, 7 runs (4 atoms): from 4 s (30 k-points, bands at 5 k-points) to 8 s (144 k-points, bands at 80 k-points) on 4 vCPUs (AMD EPYC), summing to 43 s.", "r²SCAN single point with band energies (120 atoms, 1 k-point, bands at 7 k-points): 71 s on 16 vCPUs (AMD EPYC).", "The learned potential PET-MAD, relaxations of the shaken end members, with the choice of their supercell (120 atoms): 6.7 min on 4 vCPUs (AMD EPYC).", "HSE06 single point with band energies, 4 runs (4 atoms, bands at 5 k-points): from 10 s (30 k-points) to 18 s (320 k-points) on 16 vCPUs (AMD EPYC), summing to 56 s.", "icet and the learned potential PET-MAD, search for a special quasirandom structure, and its relaxation to start DFT from (120 atoms): 3.2 min on 4 vCPUs (AMD EPYC).", "r²SCAN+SOC single point with band energies, 2 runs (4 atoms, 30 k-points, bands at 5 k-points): 7 to 8 s each on 4 vCPUs (AMD EPYC).", "r²SCAN+SOC single point with band energies (120 atoms, 1 k-point, bands at 2 k-points): 2.4 min on 16 vCPUs (AMD EPYC).", "HSE06 single point with unfolded bands (120 atoms, 1 k-point, bands at 2 k-points): 19 min on 32 vCPUs (AMD EPYC).", "Together these used 13 vCPU-hours.", "Its runs, timed or not, include those on its pure end members."]}}